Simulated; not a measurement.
{"formula": "KV2O4(IO3)3", "space_group": "Ima2", "property": "each d shell's own U and V, and the gap and moments with them", "method": {"name": "linear response for U and V in r²SCAN, starting from the crystal as relaxed in r²SCAN", "program": "dft", "settings": {"element": "V"}, "run_in": "r²SCAN+U+V", "as_run": ["The DFT code calculated U and V by linear response in r²SCAN, without spin and with no atom moved, and repeated that until they were self-consistent."], "by_quantity": ["band gap: r²SCAN with its own U and V"], "in_general": "U, the repulsion within a d shell, and V, that with the ligands' p shells, come from their occupations' response to shifted levels, self-consistently in r²SCAN, on the ground state's structure and magnetic order. A U belongs to its functional and orbitals, here the 2+ ions'. Gaps missed measured ones by 0.4 eV on average in chlorides, bromides and chalcogenides, and 1 in oxides. MnF₂'s is over 3 eV too narrow. The DFT code calculates the states, their responses and each U and V. Our own scripts take means, gaps and orbitals' shares from its outputs, and the middle of any V that it gives only as a range.", "caveats": ["U and V are calculated, but the orbitals on which they act were chosen here partly for giving gaps nearer to some measured ones, perhaps including this crystal's."]}, "notes": ["The DFT code calculated U and V by linear response in r²SCAN, without spin and with no atom moved, and repeated that until they were self-consistent."], "values": {"mean_U_by_linear_response_in_r²SCAN_in_eV": 7.26, "mean_V_to_the_ligands_by_linear_response_in_r²SCAN_in_eV": 1.51, "band_gap_by_r²SCAN+U+V_in_eV": 3.0, "band_gap_by_r²SCAN+U_with_its_own_U_and_no_V_in_eV": 2.68, "largest_moment_of_an_atom_by_r²SCAN+U+V_in_μB": 0}, "structure": {"cell": {"a": 13.806, "b": 10.267, "c": 8.093}, "sites": [["K", "4b", 0.25, 0.1064, 0.0047], ["V", "8c", 0.129, 0.017, 0.4594], ["I", "4b", 0.25, 0.7199, 0.2141], ["I", "8c", 0.0113, 0.2457, 0.2268], ["O", "4a", 0, 0, 0.5043], ["O", "4b", 0.25, 0.5191, 0.8795], ["O", "4b", 0.25, 0.6525, 0.4179], ["O", "8c", 0.0408, 0.1581, 0.9037], ["O", "8c", 0.1005, 0.11, 0.2551], ["O", "8c", 0.0973, 0.6597, 0.7982], ["O", "8c", 0.1496, 0.6175, 0.1309], ["O", "8c", 0.1531, 0.141, 0.5743]], "relaxed_in": "r²SCAN", "starting_structure": "a measured one from the Crystallography Open Database"}, "notes_on_the_results": {"notes": ["U: V 7.26 eV. V: V–O 1.54 eV at 1.61 Å and 1.21 eV at 2.28 Å, with 1.49 to 1.69 eV at lengths between.", "Raising the d levels of one V atom drives electrons out of its shell at 0.449 per eV with the potential held, and at 0.116 once the other electrons have responded. U is roughly the difference of those two rates' reciprocals.", "Occupations of the natural d orbitals, out of 1: V, 2.89 electrons, 0.39, 0.33, 0.28, 0.26, 0.18 of each spin.", "Band gap: U and V give 3.00 eV, the same U alone gives 2.68 eV, and plain r²SCAN gives 1.85 eV.", "Within 0.3 eV of the k-mesh's band edges, the valence band is 81% O p and 6% I p, and the conduction band 65% V d, 18% I p and 12% O p. Here d is counted on the 2+ ions' orbitals."]}, "run_times": {"this_calculation": ["r²SCAN+U+V self-consistent Hubbard parameters by DFPT with ground states and bands (38 atoms, 4 k-points, 4-point q-mesh): 22 min on 32 vCPUs (AMD EPYC)."]}}